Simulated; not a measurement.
{"material": "amorphous Zr₆₄Ti₈Nb₆Te₂₂ oxide", "nominal_atomic_percent": {"Nb": 1.98, "O": 67.0, "Te": 7.26, "Ti": 2.64, "Zr": 21.12}, "how_its_cells_were_made": "The learned potential PET-MAD-S 1.6 cooled 6 melts of about 100 atoms (starting temperature 3400 to 3900 K) at 74 to 87 K/ps, with its pressure corrected to DFT's, to 45% of their starting temperature, and then to 300 K in a few ps. VASP, in r²SCAN+rVV10 without spin, then relaxed each glass's atoms and volume at 0 K. Springs kept the hot anions from pairing. So fast a quench leaves more disorder than a real glass has, and the composition may really crystallise or unmix.", "cell": "Number 3 of 6. One cell's values scatter about the glass's.", "atoms_in_the_cell": {"Nb": 2, "O": 67, "Te": 7, "Ti": 3, "Zr": 21}, "structure": {"method": "A learned potential's quench, last relaxed in r²SCAN+rVV10 by our DFT code.", "cubic_cell_side_angstrom": 11.1, "positions_angstrom": {"Nb": [[4.56, 10.53, 1.36], [5.76, 6.63, 10.15]], "O": [[3.1, 5.7, 8.14], [9.64, 8.58, 7.45], [9.46, 7.14, 3.97], [7.77, 5.27, 3.2], [10.53, 9.77, 1.88], [1.86, 1.23, 5.76], [5.44, 6.35, 2.28], [3.89, 10.56, 10.52], [10.1, 8.3, 10.6], [4.05, 2.24, 7.49], [7.21, 7.93, 10.11], [7.81, 0.63, 4.5], [3.2, 3.51, 9.57], [6.4, 3.44, 6.96], [8.06, 7.6, 1.66], [2.4, 3.77, 4.3], [9.34, 6.21, 9.11], [5.4, 0.31, 2.76], [1.02, 5.25, 10.55], [6.18, 0.49, 11.03], [9.31, 5.78, 6.28], [5.48, 0.83, 5.94], [5.23, 0.27, 8.54], [10.3, 1.17, 4.05], [5.19, 8.66, 3.6], [9.96, 9.69, 4.69], [9.96, 5.46, 1.04], [1.77, 2.09, 2.44], [8.4, 10.53, 9.81], [4.48, 4.83, 6.02], [0.51, 5.92, 4.5], [2.04, 7.66, 1.27], [5.86, 5.72, 8.57], [7.0, 5.51, 0.06], [3.02, 9.88, 2.36], [5.05, 8.0, 6.53], [8.23, 3.56, 5.06], [2.31, 0.84, 8.88], [10.63, 3.74, 2.98], [0.41, 5.88, 7.87], [4.1, 4.03, 1.56], [8.81, 0.53, 1.14], [7.03, 9.54, 7.83], [7.28, 8.92, 5.32], [1.77, 8.01, 9.07], [1.23, 10.21, 0.25], [10.56, 1.26, 10.23], [3.88, 10.31, 5.05], [1.16, 8.64, 3.72], [6.71, 6.47, 5.17], [5.78, 2.69, 9.3], [5.59, 9.18, 0.73], [7.85, 1.07, 7.26], [5.65, 3.59, 3.58], [4.14, 6.2, 10.95], [0.05, 10.14, 8.98], [3.21, 6.42, 3.81], [4.81, 8.25, 9.26], [7.11, 2.76, 1.26], [1.62, 5.02, 1.96], [2.46, 7.73, 5.94], [10.69, 3.35, 5.59], [0.66, 3.36, 8.42], [10.24, 0.8, 7.08], [7.48, 9.65, 3.03], [3.02, 9.78, 7.66], [3.87, 1.45, 0.89]], "Te": [[7.73, 1.61, 11.05], [2.28, 5.44, 5.2], [3.64, 2.45, 2.56], [9.87, 4.88, 7.8], [0.2, 4.15, 1.15], [10.82, 8.03, 4.96], [6.91, 7.75, 6.74]], "Ti": [[1.8, 4.68, 9.11], [6.13, 1.66, 7.49], [1.32, 9.15, 1.82]], "Zr": [[4.61, 4.17, 7.94], [10.85, 7.79, 8.81], [9.14, 10.71, 3.16], [9.05, 1.82, 5.58], [2.19, 9.95, 9.54], [8.94, 10.4, 7.88], [6.14, 9.79, 9.74], [0.86, 2.32, 4.37], [4.17, 1.62, 9.84], [3.3, 8.6, 4.28], [6.06, 10.51, 4.46], [6.32, 4.47, 5.16], [6.38, 4.57, 1.95], [8.75, 6.8, 0.11], [0.39, 1.41, 8.53], [10.23, 10.45, 11.01], [3.32, 6.04, 1.69], [3.47, 0.44, 6.65], [6.99, 7.6, 3.32], [9.63, 4.98, 4.27], [3.43, 7.71, 7.7]]}}, "density": {"method": "The volume that VASP's r²SCAN+rVV10 gave after the learned potential's quench.", "known_error": "It was 4% from the measured density (root mean square) in 45 oxide glasses and dense films.", "g_per_cm3": 5.11}, "thermal_conductivity": {"method": "Calculated by the harmonic theory of Allen and Feldman, in r²SCAN+rVV10 without spin, by our plane-wave PAW DFT code. That relaxed the cell's atoms again at its volume, to 0.003 eV/Å, and found its force constants by perturbation theory, at 500 eV and Γ. They were interpolated to 4×4×4 wavevectors, with the long-ranged forces of the Born charges. A mode's diffusivity sums its couplings to the others by the heat flux, and we gave that sum's delta function a Gaussian's standard deviation of 1.1 meV, which is four spacings of the lower half of the modes. The modes have Bose–Einstein statistics, and the structure is frozen at every temperature. Anharmonicity, the long free paths of sound waves, any electrons' heat and a film's interfaces are left out.", "known_error": "It usually reads low, and it failed its check on films. For about 55 bulk oxide glasses at room temperature, it gave a median 0.8 of the measured value, and 0.65 to 1.1 for eight in ten. About a quarter of those were measured as diffusivities, which we multiplied by our own heat capacities. For 19 oxide and nitride films the median was 0.8 too, but that range was 0.5 to 1.6, and it predicted the changes between one laboratory's films no better than assuming none. In–Zn and In–Ga–Zn oxides read 0.45 to 0.75, and no oxide of Hf or Zr could be checked. Other temperatures are nearly unchecked, and the cold values can be much lower still, as Si₃N₄'s was at 100 K.", "at_300_k_w_per_m_k": 0.835, "along_x_y_and_z_at_300_k_w_per_m_k": [0.85, 0.836, 0.818], "by_temperature_w_per_m_k": {"100 K": 0.413, "150 K": 0.576, "200 K": 0.693, "250 K": 0.776, "300 K": 0.835, "400 K": 0.91, "500 K": 0.951, "600 K": 0.977}}, "dielectric_response": {"method": "Perturbation theory in r²SCAN+rVV10 by our DFT code, on a shifted 2×2×2 mesh, with the ions' part from the harmonic modes at Γ. One soft mode can dominate that part in a cell.", "known_error": "These weren't themselves checked against measurements. In 356 oxide cells both constants were a median 2% above those of a method in VASP, whose static constant erred by about 25% against measured oxides. That one was 1.6 to 1.8 times too high for five of nine films with much La or Zr, and only 0.4 to 0.6 of the four highest measured constants, those of Nb₂O₅, SrTa₂O₆, LaLuO₃ and a bismuth borate.", "electronic_dielectric_constant": 4.55, "static_dielectric_constant": 19.9, "mean_born_charges_e": {"Nb": 5.63, "O": -2.49, "Te": 4.4, "Ti": 4.76, "Zr": 5.27}}, "run_times": ["r²SCAN+rVV10 relaxation, perturbation theory with a field and Allen–Feldman sums in our DFT code (100 atoms): 626 s on 16 vCPUs (AMD EPYC)."]}